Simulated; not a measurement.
{"material": "amorphous SiO₂/largely crystalline HfO₂ with an oxide layer of 75% P and 25% Ge", "family": "dipole layers between amorphous silica and largely crystalline hafnia", "design": {"dopant": "P", "codopant": "Ge", "share": 25}, "added_cations_1e14_per_cm2": {"Ge": 1.81, "P": 5.44}, "method": "Learned potentials made this structure. NEP89 quenched the two films, and PET-MAD relaxed them, and then, with every mass set to 25 u, melted the middle of the stack at 5000 K, held it at 3200 K for 4.5 ps, cooled it to 1400 K in 9 ps and then to 100 K, and relaxed it. r²SCAN at 500 eV (PAW, Γ point, dipole correction) then relaxed it for up to 12 steps, towards 0.12 eV/Å. Atoms tagged 0 stayed where the potentials put them, and those tagged 2 moved as one body. The undoped stacks' and crystalline oxides' values were calculated beforehand in the DFT code, with the same PAW files. A threshold shift is the vacuum step of a blank, which is the same stack with a layer of HfO₂, less this stack's. In trials with P alone, no chain of bonds joined the silica to the hafnia in 3 of 16 cells. The shift of such a cell is that of two separate faces with the oxide between them, and not of a bonded gate stack.", "check_against_measurements": "This method missed its check: for six elements, differences between mean shifts were 0.32 V off, where 0.25 was allowed and predicting no change gives 0.44. That supports a large change's direction, and not its size. The other quantities are unchecked. No measured shift was compared for Ge. No measured shift was compared for P.", "limits": "There is no silicon channel, gate metal or fixed charge, and the layer was put at the interface by hand. The potentials have no explicit long-range electrostatics. PET-MAD's energies favour large dipoles more than r²SCAN's do, so it probably exaggerates differences between layers. The slab's free faces can set its gap. The melt's height is fixed by an assumed volume for each oxide, which the added thickness mostly repeats.", "note": "This is one small glass. Its step scatters from glass to glass by 0.6 to 1.2 V, depending on the layer, so only the mean of many is a prediction. A state's shares are as the DFT code divides it among the atoms, and another division would give other shares.", "zero_of_the_shifts": "The blank only adds HfO₂ to HfO₂, which should shift nothing, yet its vacuum step lies 0.26 ± 0.05 V from that of the stack with no layer, for an unknown cause. So the zero of these shifts is unsure by about that much, and those from the blank were mostly more negative than the measured ones. This layer's mean shift is negative from the blank and positive from the stack with no layer, so the calculation doesn't show which way it moves a threshold.", "threshold_shift_of_all_cells_V": {"mean": -0.185, "standard_error": 0.107, "cells": 119, "mean_from_the_stack_with_no_layer": 0.08}, "r2SCAN": {"vacuum_step_hafnia_less_silica_eV": -0.297, "slab_gap_eV": 3.706, "highest_filled_state_shares": {"O": 0.93, "Si": 0.0, "Hf": 0.0, "P": 0.0, "Ge": 0.06}, "lowest_empty_state_shares": {"O": 0.43, "Si": 0.0, "Hf": 0.56, "P": 0.01, "Ge": 0.0}, "threshold_shift_V": -1.343, "largest_force_left_eV_per_angstrom": 0.082, "dopants": {"Ge": {"effective_coordination_number": 3.78, "oxygen_bond_angstrom": 1.747, "share_of_its_oxygens_on_Si": 0.25, "share_of_its_oxygens_on_Hf": 0.0}, "P": {"effective_coordination_number": 3.87, "oxygen_bond_angstrom": 1.534, "share_of_its_oxygens_on_Si": 0.17, "share_of_its_oxygens_on_Hf": 0.48}}, "Si_O_Si_bridges": 45, "oxygens_on_one_Si": 6, "O_O_bonds": 0}, "HSE06_on_that_structure": {"vacuum_step_hafnia_less_silica_eV": -0.339, "slab_gap_eV": 4.867}, "structure_from_the_learned_potentials": {"cell_angstrom": [10.5, 10.5, 30.0], "elements": "O O Si O Si O Si O O O O Si O Si O O Si O O O O O O Si O O O O Si O O O Si Si Si O O Si O O Si O Si O O Si Si O O Si O Si Si O Si Si O O O O O O O O O O O Si O O Si Si O O Hf Hf O O O Hf Hf O O O O Hf Hf O Hf O Hf Hf O O O O O O O Hf Hf O O O O O O O O O Hf Hf O O O Hf Hf O O Hf O Hf O O O O Hf O Hf Hf O Hf Hf O O O O O Hf O Hf O O O O O P Ge O O O Ge O P O O P P O O O O O O P P O O O O O", "tags": "000011001110110101010000001100001000010110110011101011110100011001001010111221221112122122212111212211112111122112121222212221112221122212121221111111111111111111111111111", "positions_angstrom": [[2.664, 7.051, 7.457], [5.564, 3.476, 7.928], [6.219, 0.589, 6.958], [2.446, 10.055, 8.868], [3.107, 2.156, 13.313], [7.903, 9.926, 9.943], [6.163, 3.412, 6.428], [1.375, 8.033, 5.424], [4.053, 5.724, 14.275], [5.683, 8.795, 9.842], [10.443, 7.436, 11.808], [8.824, 4.387, 7.246], [1.896, 2.974, 17.118], [5.551, 2.595, 11.392], [7.292, 1.156, 8.07], [1.284, 5.241, 11.289], [5.41, 6.345, 5.934], [3.932, 7.003, 9.866], [6.736, 7.254, 5.625], [0.103, 9.658, 10.303], [0.376, 8.959, 7.676], [8.032, 5.595, 7.926], [9.531, 3.603, 8.486], [0.558, 3.048, 8.508], [3.46, 4.846, 8.507], [6.916, 9.828, 6.224], [3.105, 8.501, 13.718], [5.991, 1.258, 10.513], [0.179, 8.973, 6.077], [4.008, 6.889, 5.24], [3.392, 2.081, 8.528], [5.607, 4.732, 5.61], [0.882, 3.654, 11.489], [7.649, 8.38, 6.416], [3.836, 6.4, 8.384], [9.908, 4.815, 6.105], [5.872, 1.86, 5.961], [10.396, 9.05, 11.813], [5.21, 6.528, 7.533], [1.492, 7.636, 9.768], [8.342, 3.305, 11.217], [7.77, 8.082, 8.026], [4.589, 8.12, 10.811], [9.985, 6.077, 9.564], [9.162, 8.438, 5.778], [3.307, 0.58, 7.906], [8.38, 5.885, 9.517], [7.702, 7.165, 10.266], [9.802, 3.528, 11.93], [0.934, 4.253, 6.0], [1.854, 2.868, 12.534], [4.21, 3.451, 8.792], [7.393, 0.954, 9.703], [5.192, 7.5, 12.15], [1.121, 9.099, 9.109], [7.249, 8.518, 9.503], [0.987, 2.714, 5.378], [4.751, 3.527, 10.327], [1.383, 4.032, 7.529], [1.86, 5.415, 5.366], [4.829, 0.07, 7.654], [1.078, 2.965, 10.023], [8.504, 1.951, 10.32], [2.594, 0.757, 6.451], [7.766, 3.491, 6.446], [7.763, 0.537, 14.48], [0.278, 0.039, 5.571], [2.464, 6.873, 5.837], [9.144, 9.45, 12.768], [0.528, 1.597, 7.76], [0.605, 6.554, 10.611], [1.073, 1.298, 6.23], [4.84, 5.32, 19.0], [2.479, 3.466, 20.712], [8.908, 5.098, 20.738], [2.538, 8.737, 24.339], [1.067, 8.74, 22.946], [3.08, 0.49, 13.187], [9.038, 8.748, 22.738], [2.54, 1.735, 24.338], [1.087, 10.389, 19.551], [10.203, 0.195, 20.918], [2.029, 1.581, 19.235], [1.392, 10.489, 24.76], [7.698, 3.317, 20.768], [2.539, 5.233, 24.336], [10.455, 3.487, 23.223], [10.291, 3.495, 20.981], [7.792, 5.239, 24.323], [3.837, 6.986, 24.709], [5.202, 6.988, 23.233], [3.643, 1.678, 20.68], [3.835, 10.486, 24.714], [7.538, 0.632, 19.488], [9.261, 5.139, 16.548], [10.183, 6.761, 20.973], [9.038, 1.738, 22.741], [5.089, 1.972, 19.185], [1.07, 5.236, 22.94], [5.199, 10.488, 23.236], [3.532, 5.263, 20.65], [5.529, 8.353, 14.665], [4.95, 0.019, 21.093], [2.506, 6.989, 20.943], [3.784, 8.742, 22.753], [9.899, 5.171, 18.897], [9.754, 2.428, 18.708], [7.127, 5.686, 20.154], [4.89, 3.582, 21.172], [6.314, 8.739, 22.94], [5.203, 3.487, 23.233], [1.118, 3.4, 19.164], [2.028, 5.257, 19.082], [6.316, 1.736, 22.946], [2.055, 8.665, 19.165], [10.457, 6.988, 23.222], [3.802, 8.783, 20.642], [9.089, 6.991, 24.691], [6.646, 10.486, 24.758], [7.791, 8.739, 24.325], [9.042, 5.24, 22.738], [8.663, 3.148, 16.908], [1.392, 3.488, 24.76], [9.087, 10.49, 24.701], [3.788, 1.734, 22.752], [2.511, 10.414, 20.977], [1.049, 6.921, 19.517], [7.223, 3.873, 17.949], [7.793, 1.737, 24.329], [10.454, 10.49, 23.226], [3.836, 3.483, 24.709], [5.998, 0.324, 18.358], [8.891, 1.717, 20.466], [6.316, 5.239, 22.939], [6.647, 3.491, 24.754], [1.394, 6.985, 24.754], [5.019, 7.061, 20.95], [9.086, 3.489, 24.694], [6.093, 6.939, 18.948], [3.788, 5.234, 22.753], [6.141, 3.755, 19.548], [1.07, 1.739, 22.944], [6.648, 6.99, 24.753], [7.171, 1.416, 16.867], [7.943, 4.628, 10.394], [4.483, 2.47, 12.584], [9.392, 6.141, 17.698], [4.47, 7.21, 13.754], [5.271, 8.874, 19.047], [5.525, 1.534, 14.851], [3.465, 9.271, 11.357], [8.712, 9.611, 14.462], [0.063, 7.124, 17.627], [6.904, 1.62, 15.299], [10.258, 9.798, 15.308], [1.236, 9.614, 12.575], [2.762, 9.579, 12.719], [6.398, 8.319, 15.927], [8.148, 6.873, 18.163], [2.932, 2.483, 14.897], [7.898, 8.276, 15.319], [6.046, 7.146, 16.819], [9.928, 1.667, 16.086], [3.86, 1.269, 16.999], [0.192, 0.404, 16.329], [2.699, 1.916, 16.353], [0.097, 10.328, 17.723], [6.959, 3.094, 12.063], [7.714, 2.934, 15.127], [1.696, 0.657, 15.98], [6.281, 9.616, 16.686]]}, "structure_after_r2SCAN": {"cell_angstrom": [10.5, 10.5, 30.0], "elements": "O O Si O Si O Si O O O O Si O Si O O Si O O O O O O Si O O O O Si O O O Si Si Si O O Si O O Si O Si O O Si Si O O Si O Si Si O Si Si O O O O O O O O O O O Si O O Si Si O O Hf Hf O O O Hf Hf O O O O Hf Hf O Hf O Hf Hf O O O O O O O Hf Hf O O O O O O O O O Hf Hf O O O Hf Hf O O Hf O Hf O O O O Hf O Hf Hf O Hf Hf O O O O O Hf O Hf O O O O O P Ge O O O Ge O P O O P P O O O O O O P P O O O O O", "tags": "000011001110110101010000001100001000010110110011101011110100011001001010111221221112122122212111212211112111122112121222212221112221122212121221111111111111111111111111111", "positions_angstrom": [[2.664, 7.051, 7.457], [5.564, 3.476, 7.928], [6.219, 0.589, 6.958], [2.446, 10.055, 8.868], [3.177, 2.199, 13.198], [7.949, 9.922, 9.929], [6.163, 3.412, 6.428], [1.375, 8.033, 5.424], [4.171, 5.896, 14.482], [5.719, 8.79, 9.854], [10.416, 7.477, 11.749], [8.824, 4.387, 7.246], [2.145, 3.146, 16.903], [5.627, 2.605, 11.336], [7.292, 1.156, 8.07], [1.299, 5.278, 11.256], [5.41, 6.345, 5.934], [3.958, 7.007, 9.861], [6.736, 7.254, 5.625], [0.149, 9.709, 10.259], [0.376, 8.959, 7.676], [8.032, 5.595, 7.926], [9.531, 3.603, 8.486], [0.558, 3.048, 8.508], [3.46, 4.846, 8.507], [6.916, 9.828, 6.224], [3.246, 8.615, 13.763], [6.045, 1.267, 10.468], [0.179, 8.973, 6.077], [4.008, 6.889, 5.24], [3.392, 2.081, 8.528], [5.607, 4.732, 5.61], [0.916, 3.693, 11.457], [7.649, 8.38, 6.416], [3.836, 6.4, 8.384], [9.908, 4.815, 6.105], [5.872, 1.86, 5.961], [10.462, 9.093, 11.757], [5.21, 6.528, 7.533], [1.519, 7.652, 9.754], [8.398, 3.305, 11.198], [7.77, 8.082, 8.026], [4.637, 8.098, 10.828], [10.01, 6.101, 9.516], [9.162, 8.438, 5.778], [3.307, 0.58, 7.906], [8.406, 5.895, 9.508], [7.734, 7.167, 10.267], [9.851, 3.538, 11.907], [0.934, 4.253, 6.0], [1.919, 2.921, 12.464], [4.21, 3.451, 8.792], [7.449, 0.95, 9.69], [5.216, 7.463, 12.162], [1.138, 9.105, 9.093], [7.276, 8.518, 9.511], [0.987, 2.714, 5.378], [4.795, 3.546, 10.304], [1.383, 4.032, 7.529], [1.86, 5.415, 5.366], [4.829, 0.07, 7.654], [1.107, 2.984, 10.004], [8.563, 1.95, 10.298], [2.594, 0.757, 6.451], [7.766, 3.491, 6.446], [8.027, 0.798, 14.346], [0.278, 0.039, 5.571], [2.464, 6.873, 5.837], [9.258, 9.633, 12.666], [0.528, 1.597, 7.76], [0.609, 6.584, 10.584], [1.073, 1.298, 6.23], [5.425, 5.536, 18.759], [3.066, 3.731, 20.47], [9.506, 5.35, 20.467], [3.168, 8.998, 24.058], [1.698, 9.001, 22.664], [3.078, 0.546, 13.105], [9.669, 9.009, 22.457], [3.17, 1.996, 24.057], [1.683, 10.633, 19.311], [10.826, 0.448, 20.682], [2.563, 1.851, 19.037], [2.023, 10.749, 24.478], [8.293, 3.559, 20.482], [3.169, 5.494, 24.055], [11.086, 3.747, 22.942], [10.892, 3.756, 20.719], [8.423, 5.499, 24.042], [4.467, 7.246, 24.427], [5.832, 7.248, 22.952], [4.221, 1.944, 20.412], [4.466, 10.747, 24.432], [8.166, 0.803, 19.32], [9.858, 5.417, 16.247], [10.802, 7.007, 20.681], [9.669, 1.998, 22.46], [5.663, 2.224, 18.897], [1.701, 5.496, 22.659], [5.83, 10.748, 22.954], [4.118, 5.507, 20.385], [5.718, 8.576, 14.575], [5.575, 0.295, 20.745], [3.099, 7.246, 20.65], [4.415, 9.002, 22.471], [10.457, 5.442, 18.604], [10.27, 2.708, 18.476], [7.734, 5.931, 19.905], [5.487, 3.825, 20.895], [6.945, 8.999, 22.658], [5.833, 3.747, 22.951], [1.659, 3.667, 18.948], [2.604, 5.497, 18.811], [6.947, 1.996, 22.665], [2.646, 8.924, 18.881], [11.088, 7.248, 22.94], [4.366, 9.009, 20.372], [9.72, 7.251, 24.41], [7.276, 10.746, 24.476], [8.422, 8.999, 24.043], [9.673, 5.5, 22.456], [9.241, 3.454, 16.675], [2.022, 3.748, 24.478], [9.718, 10.751, 24.42], [4.419, 1.995, 22.471], [3.127, 10.656, 20.718], [1.642, 7.172, 19.21], [7.813, 4.207, 17.682], [8.424, 1.997, 24.047], [11.084, 10.751, 22.944], [4.467, 3.744, 24.427], [6.573, 0.509, 18.289], [9.487, 1.957, 20.231], [6.947, 5.499, 22.657], [7.278, 3.752, 24.472], [2.025, 7.245, 24.473], [5.614, 7.284, 20.707], [9.717, 3.75, 24.413], [6.662, 7.148, 18.73], [4.419, 5.494, 22.471], [6.73, 3.981, 19.271], [1.701, 1.999, 22.662], [7.278, 7.25, 24.471], [7.624, 1.672, 16.757], [7.993, 4.63, 10.379], [4.566, 2.421, 12.5], [9.954, 6.418, 17.403], [4.626, 7.328, 13.848], [5.838, 9.064, 18.849], [5.89, 1.981, 14.829], [3.542, 9.278, 11.347], [8.936, 9.854, 14.367], [0.616, 7.408, 17.348], [7.287, 1.939, 15.225], [10.498, 9.92, 15.214], [1.329, 9.539, 12.532], [2.844, 9.599, 12.704], [6.686, 8.548, 15.769], [8.685, 7.128, 17.833], [3.147, 2.631, 14.74], [8.132, 8.455, 15.082], [6.411, 7.352, 16.648], [10.281, 1.808, 15.871], [4.134, 1.466, 16.846], [0.506, 0.54, 16.185], [2.971, 2.068, 16.192], [0.448, 10.537, 17.608], [7.016, 3.101, 12.028], [8.174, 3.192, 14.98], [2.009, 0.764, 15.818], [6.666, 9.858, 16.513]]}, "run_times": ["melt and quench of 2 cells with the learned potential PET-MAD, 64 runs (171 atoms): 2,592 to 8,457 s each on 4 vCPUs (AMD EPYC, Intel Xeon).", "r²SCAN relaxation, 127 runs (171 atoms): 116 to 1,870 s each on 16 vCPUs (AMD EPYC, Intel Xeon).", "HSE06 single point, 4 runs (171 atoms): 499 to 594 s each on 16 vCPUs (AMD EPYC)."]}